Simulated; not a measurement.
{"formula": "Pd6Si2B", "space_group": "P-62m", "property": "optical response and colour of a metal", "method": {"name": "r²SCAN", "program": "dft", "known_error": "In our tests on 21 metals, its reflectance near 633 nm missed the measured one by 4 percentage points in the median, but by 19 to 28 in copper, TiN and AuAl₂, and in an earlier test by 38 in VN."}, "notes": ["The spectrum is that of independent particles, without local fields or spin–orbit coupling. The free electrons' damping isn't calculated, but taken as 0.1 eV. The transitions between bands are smeared by 0.1 eV, and their lifetimes, which would smooth peaks and dips, are left out.", "A reflectance is a flat surface's at normal incidence, and the colour is that of its mirror reflection in daylight. They and ε are means over polarisations. The film is free-standing and has that mean ε, and the sunlight is AM1.5G. The sphere is far smaller than the wavelength, and a value for a range is a mean over photon energy.", "The lowest plasmon is taken as the first energy at which ε₁ rises through zero with an ε₂ under 2, or under 5 if that zero is sharp. The strongest peak of energy loss can lie far higher. Over 8 eV ε₁ often grazes zero, so the plasmon can be many eV wide, and another zero could have counted. Its energy hasn't been tested against measurement."], "structure": {"cell": {"a": 6.576, "c": 3.166}, "sites": [["Pd", "3f", 0.2445, 0, 0], ["Pd", "3g", 0.5968, 0, 0.5], ["Si", "2c", "1/3", "2/3", 0], ["B", "1b", 0, 0, 0.5]], "relaxed_in": "r²SCAN", "starting_structure": "a calculated one from the Alexandria database"}, "values": {"unscreened_plasma_energy_of_free_electrons_eV": 5.4, "least_unscreened_plasma_energy_over_polarisations_eV": 5.03, "polarisation_of_plasmon_and_onset": "along c", "lowest_plasmon_eV": 15.38, "interband_onset_eV": null, "reflectance_percent": {"450 nm": 55, "550 nm": 47, "633 nm": 45, "650 nm": 45}, "permittivity_at_633_nm": {"ε1": 5.8, "ε2": 15}, "interband_ε2": {"0.5 eV": 44, "0.75 eV": 16, "1 eV": 8.8, "1.25 eV": 10, "1.5 eV": 12, "2 eV": 15, "3 eV": 13, "5 eV": 7.2}, "colour_CIELAB": {"L*": 74, "a*": 0, "b*": -7, "C*": 7}, "sunlight_absorbed_by_an_opaque_piece_percent": 45, "daylight_through_a_10_nm_film_percent": 25, "width_of_hyperbolic_range_eV": 0.0, "absorption_of_a_small_sphere_in_water_um2_per_um3": {"400 to 700 nm": 14, "700 to 1350 nm": 9.0}, "mean_interband_ε2_from_800_to_2500_nm": 15}, "ground_state": {"method": "r²SCAN", "program": "dft", "energy_above_hull_meV_per_atom": 57, "magnetic_order": "none"}, "notes_on_the_results": {"notes": ["The free electrons' plasma energy is 5.40 eV (5.0 across c and 6.1 along c). The plasmon is given for light polarised along c, where the crystal conducts best. That polarisation's ε₁ first rises through zero at 1.45 eV, but with an ε₂ of 7.8 that is too damped to count as a plasmon. The lowest zero that is sharp, or has little loss, is the plasmon at 15.38 eV.", "Up to 8 eV, the mean ε₂ of the transitions between bands has a local peak of 21 at 2.6 eV. For light polarised along c, the ε₂ of the transitions between bands is already over 1 at 0.3 eV, the lowest energy that is looked at, so no onset is given. A clear window, in which it stays under 1 just above the plasmon, is looked for only where the plasmon lies under 5 eV.", "Between 0.5 and 5 eV, a small sphere of it in water absorbs with its most prominent peak at 1.34 eV, where its cross-section for each volume is 13 μm² per μm³ and ε is −3.7 + 6.9i for the polarisation that absorbs most. By 5 eV that cross-section has risen further, to 57. The sphere's plasmon needs ε₁ near −3.5 and a small ε₂.", "From 3.00 eV to 3.73 eV, ε₁ is negative for one polarisation and positive for another, and that is the widest of several such stretches. But to count as hyperbolic it has to be larger in size than ε₂ in both, and no such range is 0.05 eV wide. Within that stretch it comes nearest at 3.30 eV, where ε is −2.4 + 11i across c and 2.3 + 10i along c."]}, "run_times": {"this_property": ["r²SCAN single point with independent-particle optics (9 atoms, 686 k-points, 130 bands, k·p interpolation between the k-points): 92 s on 4 vCPUs (AMD EPYC)."]}}